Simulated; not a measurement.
{"title": "Solution and diffusion of F in amorphous TaC", "host": "amorphous TaC", "guest": "F", "method": "Plane-wave PAW DFT in VASP 6.6.1, as means over periodic cells of 100 to 120 atoms that learned potentials quenched. The learned potential PET-MAD-S 1.6 mapped the guest's sites and hops. r²SCAN chose among them, and relaxed the lowest site and the highest saddle. PBEsol and RPBE are single points on those structures, scaled to their own volumes of the host, and may themselves prefer others. The searches, relaxations and vibrations used 400 eV, the k-point (¼, ¼, ¼), Gaussian smearing of 0.15 eV and, for most elements, cheaper PAW files. The final single points used 500 eV, a shifted 2×2×2 mesh and smearing of 0.1 eV, extrapolated to none, with the files C_GW_new, F_GW_new, Ta_pv. Atoms were moved without spin. r²SCAN's final run was repeated from starting moments for the glass alone, and for another structure if that or a rough test of its own gained over 0.01 eV. The lower counts, and the other methods have no spin. r²SCAN favours moments, so a few μB in a cell needn't mean that the real glass is magnetic. The potential's own forces on the glass alone were subtracted from it, and we added weak springs against the glass's rearrangements, which it puts too low. Sites and tops were ranked by DFT's single points, less the potential's estimate of their further relaxation, and it also chose the steps of DFT's relaxations. The highest saddle was converged on DFT's forces, has a negative curvature along its mode, and was relaxed to both sides. The energies of the other sites and tops are r²SCAN's single points at structures that the potential relaxed, and so are too high, and can lie over the converged saddle. The chain's neighbours and jumps are all the potential's, and its sample of places is spread evenly over the potential's ranking.", "lab_check": "This sort of case hasn't been checked against measurements. For H in metallic glasses, the same calculation mostly gave barriers that were too high, by 30 to 80%, and too low a D.", "known_errors": "Six cells with H, O or F were repeated in r²SCAN in four ways: on a 3×3×3 mesh, at 600 eV with more exact PAW files, relaxed on the final settings, and in a second program (our DFT code). The activation energy of diffusion moved by at most 0.08 eV or 6%, and the solution energy by at most 0.03 eV or 14% for H, and 0.11 eV or 3% for O and F. The search can err by more. A harder map, from another seed, changed neither energy in three cells with H. In six with O or F it left the solution energy alone, and changed the activation energy by −7 to +3%, or once by −13% through a fall of the glass's own. In three with Cl it moved the solution energy by −0.9 to +0.2 eV (up to 70%), and the activation energy by −8 to +39%. Relaxing four more sites in DFT gave a lower total energy in 2 of 12 cells with O or F, by 8 and 24% of the activation energy, perhaps through falls of the glass's own. No other guest had these tests. They came before a further search, with the guest in each host atom's place, which a cell names if it had it. Between the cells of one glass, the activation energy of diffusion has a standard deviation of about 15%. The solution energy's is 0.06 eV for H in alloys and 0.2 eV in nitrides and carbides (of a typical 0.4 eV), 0.2 to 0.3 eV for N, O and F (about 10%), 0.3 to 0.4 eV for B, C and Cl (35 to 50%), and 0.2, 0.45 and 0.7 eV for He, S and Ar (about 20%). Br's is 0.7 eV, as large as its typical value. A smaller difference between two hosts may be chance.", "the_host": {"cells": "3 periodic cells with no surface, chosen from four or five for a low energy and no strong Bragg peak, though so small a cell can be partly ordered or demixed. Learned potentials quenched them from the melt (NEP89, under 1 GPa, at about 800 K/ps; PET-MAD-S 1.6 at about 400 K/ps). The learned PET-MAD-S 1.6 annealed each briefly and kept whichever of 440 or more local disturbances, swaps of unlike atoms among them, lowered it, and r²SCAN relaxed it to about zero stress, in our DFT code, which also gave its density and modulus. Such a glass can still settle further, and a deposited film can be more porous, less pure or crystalline.", "atoms_in_a_cell": {"C": 56, "Ta": 56}, "density_g_cm3": 13.17, "rough_bulk_modulus_GPa": 240.0}, "definitions": "The guest is one added, neutral atom in a cell of fixed size. No atom is taken out, so a slow reaction with the film could end lower. Its solution energy is that of the lowest site found, over the glass and one atom's share of F₂ gas, in the same method. The activation energy of permeation is that of the highest saddle on the lowest chain of hops found that repeats without end, in whichever direction is easiest, from the same zero, and can be negative. That of diffusion is the difference of the two. Both are for a dilute guest that has found the lowest site, with no pores, surfaces or other guests, and none of the three includes vibrations. A chain restores the glass once in each period, so any easier way that leaves it changed, as by trading places with its atoms, is missed. Sites at which the potential shows that the glass has had a fall of its own aren't used. Where DFT still finds that the glass's moves at the site or the saddle lower it without the guest, that energy counts from the lower glass. The guest's own damage can hide such a fall, and none is taken out of the total energies of the chain and the other places. Vibrations are the guest's own, harmonic, with the host held, and at the saddle the two highest count. All three can be real there, since the unstable mode also moves the host. A zero-point term is to be added to its energy. D can be off by several orders of magnitude, and by most when cold. It's the chain's mean squared jump times the quantum harmonic rate from the lowest site over the highest saddle, with no tunnelling, no other sites filled and no other saddles. Its mean over the cells is geometric. A partial volume comes from the rise in pressure and the host's rough bulk modulus, and so does the estimated change at a relaxed volume, which isn't included in any value. Neighbours are at most 15% farther than the nearest atom, or 28% once each distance is divided by the sum of the two covalent radii. atoms_near gives the x, y and z from the guest, in Å, of the atoms within 3.4 Å. Charges are Bader's.", "means_over_the_cells": {"solution_energy_eV": {"r²SCAN": -4.12, "PBEsol": -3.89, "RPBE": -3.39}, "activation_energy_of_permeation_eV": {"r²SCAN": -0.57, "PBEsol": -0.38, "RPBE": -0.04}, "activation_energy_of_diffusion_eV": {"r²SCAN": 3.3, "PBEsol": 3.38, "RPBE": 3.13}, "zero-point_terms_eV": {"r²SCAN": {"solution_energy": 0.02, "activation_energy_of_permeation": 0.03, "activation_energy_of_diffusion": 0.0}}, "log10_of_D_in_m²_per_s": {"25 °C": {"r²SCAN": -62.8, "PBEsol": -64.1, "RPBE": -59.8, "spread": 4.2}, "100 °C": {"r²SCAN": -51.6, "PBEsol": -52.6, "RPBE": -49.2, "spread": 3.4}, "400 °C": {"r²SCAN": -31.7, "PBEsol": -32.2, "RPBE": -30.3, "spread": 1.9}}, "log10_of_the_ideal_gas's_pressure_in_bar_that_half_fills_the_lowest_site": {"25 °C": {"r²SCAN": -130.4, "PBEsol": -122.6, "RPBE": -105.7, "spread": 24.7}, "100 °C": {"r²SCAN": -102.5, "PBEsol": -96.2, "RPBE": -82.8, "spread": 19.8}, "400 °C": {"r²SCAN": -53.2, "PBEsol": -49.7, "RPBE": -42.3, "spread": 11.0}}}, "methods_agree_on_the_sign_of": {"solution_energy": true, "activation_energy_of_permeation": true}, "methods'_spread_as_a_%_of_the_activation_energy_of_diffusion": 8, "by_cell": {"cell 1": {"search": "On the potential, 220 starts, 100 shakes of the lower sites and 636 rough paths gave sites at 75 places over 1 Å apart, and 60 saddles. No saddles were found to join 40 of the paths that were refined, which count by their highest points. Of its 183 minima, 30 weren't used, as the glass there had made a move that, on the potential, also lowers it without the guest. In its further search for the lowest site, 1383 starts had the guest in a host atom's place, and that atom in a hole beside it.", "solution_energy_eV": {"r²SCAN": -4.63, "PBEsol": -4.15, "RPBE": -3.83}, "no_activation_energy": "DFT converged no saddle at the highest top of the lowest chain. r²SCAN's single point at the potential's structure for that top lies 5.77 eV over the lowest site, in total energy on the searches' settings.", "r²SCAN": {"lowest_site": {"neighbours_Å": "Ta 2.12, Ta 2.15, Ta 2.63", "charge_e": -0.82, "cell's_moment_μB": {"with_the_guest": 0.0, "glass_alone": 0.0}, "wavenumbers_per_cm": "156, 221, 465", "partial_volume_Å³": 5.0, "estimated_change_at_a_relaxed_volume_eV": -0.03, "host's_largest_move_Å": "C 1.83", "without_the_guest": "the glass relaxes to another state, at -1.69 eV on the searches' settings", "atoms_near": "Ta -0.51 -1.79 -1.02; Ta 1.71 1.11 0.69; Ta -2.38 0.72 0.84; C -2.19 -1.43 0.31; C 0.84 2.39 -0.90; C -1.25 -1.93 1.39; C -0.83 -1.14 2.60; C 2.13 -0.55 2.00; C -0.87 1.91 2.12; Ta -0.60 1.71 -2.41; C -0.98 -0.70 -2.77; C 1.50 -2.59 -0.43; C -2.13 2.18 -0.92; Ta 0.91 -2.38 1.94; C 3.22 0.45 -0.64; Ta -0.74 3.20 0.40"}, "total_energies_over_the_lowest_site's_on_the_searches'_settings_eV": {"an_even_sample_of_the_places": [["3 Ta", 2.96], ["3 Ta", 3.49], ["3 C, 2 Ta", 3.8], ["1 C, 2 Ta", 4.87], ["4 Ta", 4.99], ["1 C, 4 Ta", 5.39], ["5 Ta", 5.73], ["4 C, 4 Ta", 5.73], ["1 C, 3 Ta", 7.12], ["6 Ta", 7.72]]}}}, "cell 2": {"search": "On the potential, 220 starts, 100 shakes of the lower sites and 417 rough paths gave sites at 86 places over 1 Å apart, and 54 saddles. No saddles were found to join 15 of the paths that were refined, which count by their highest points. Of its 135 minima, 1 wasn't used, as the glass there had made a move that, on the potential, also lowers it without the guest. In its further search for the lowest site, 1420 starts had the guest in a host atom's place, and that atom in a hole beside it.", "solution_energy_eV": {"r²SCAN": -3.91, "PBEsol": -3.75, "RPBE": -3.21}, "activation_energy_of_permeation_eV": {"PBEsol": -0.01, "RPBE": 0.22}, "activation_energy_of_diffusion_eV": {"r²SCAN": 3.73, "PBEsol": 3.74, "RPBE": 3.43}, "r²SCAN": {"lowest_site": {"neighbours_Å": "Ta 2.20, Ta 2.20, Ta 2.21", "charge_e": -0.82, "cell's_moment_μB": {"with_the_guest": 0.0, "glass_alone": 0.0}, "wavenumbers_per_cm": "157, 313, 423", "partial_volume_Å³": 3.8, "estimated_change_at_a_relaxed_volume_eV": -0.03, "host's_largest_move_Å": "C 5.11", "without_the_guest": "the glass relaxes to another state, at +0.10 eV on the searches' settings", "atoms_near": "Ta 2.02 -0.87 -0.01; Ta -0.56 0.22 2.12; Ta -0.25 0.83 -2.03; C 1.47 -0.46 -2.09; C 1.36 -0.77 2.15; C 0.04 2.60 -0.99; C -1.60 -1.57 1.77; C -1.63 -0.66 -2.56; Ta -2.03 2.48 -0.04; C 3.14 0.89 0.45; Ta 0.28 -2.63 2.00; Ta 0.09 -2.04 -2.65"}, "highest_saddle": {"neighbours_Å": "Ta 1.97, Ta 2.12, C 2.15", "charge_e": -0.78, "cell's_moment_μB": {"with_the_guest": 0.0, "glass_alone": 0.0}, "wavenumbers_per_cm": "156, 397, 615", "partial_volume_Å³": 14.0, "estimated_change_at_a_relaxed_volume_eV": -0.18, "host's_largest_move_Å": "C 0.77", "without_the_guest": "the glass relaxes back", "atoms_near": "Ta 1.15 -0.55 1.51; Ta -1.77 -0.65 -0.96; C -1.36 1.61 0.43; C -0.03 -1.98 -1.21; C -1.51 1.53 -0.94; C 2.22 0.88 -0.15; C 0.95 -2.22 -0.20; Ta 0.61 2.34 -0.90; C -0.38 -1.47 2.62; C 1.18 1.38 2.56; Ta -2.18 0.68 2.19; C -3.16 -0.41 0.60"}, "total_energies_over_the_lowest_site's_on_the_searches'_settings_eV": {"an_even_sample_of_the_places": [["1 C, 4 Ta", 1.78], ["1 C, 5 Ta", 2.06], ["1 C, 3 Ta", 2.5], ["1 C, 4 Ta", 2.43], ["1 C, 4 Ta", 2.73], ["1 C, 3 Ta", 3.45], ["1 C, 4 Ta", 3.36], ["2 Ta", 3.66], ["4 Ta", 3.09], ["2 C, 4 Ta", 4.6]], "one_period_of_the_chain": [{"from": "4 Ta", "site_eV": 1.63, "jump_Å": 3.4, "through": "1 C, 2 Ta", "converged_saddle_eV": 3.84}, {"from": "3 Ta", "site_eV": 2.92, "jump_Å": 0.3, "through": "1 C, 3 Ta", "top_eV": 3.38}, {"from": "1 C, 3 Ta", "site_eV": 3.44, "jump_Å": 2.1, "saddle": "none on the potential"}, {"from": "3 Ta", "site_eV": 1.58, "jump_Å": 1.5, "saddle": "none on the potential"}, {"from": "1 C, 4 Ta", "site_eV": 2.89, "jump_Å": 1.9, "through": "1 C, 3 Ta", "top_eV": 2.86}, {"from": "2 C, 3 Ta", "site_eV": 2.38, "jump_Å": 0.8, "through": "2 C, 4 Ta", "top_eV": 2.52}, {"from": "3 Ta", "site_eV": 2.51, "jump_Å": 1.4, "through": "3 C, 4 Ta", "top_eV": 3.72}, {"from": "3 C, 3 Ta", "site_eV": 3.12, "jump_Å": 1.3, "through": "2 C, 4 Ta", "top_eV": 3.32}, {"from": "3 Ta", "site_eV": 2.08, "jump_Å": 2.8, "through": "3 C, 3 Ta", "top_eV": 3.61}, {"from": "1 C, 4 Ta", "site_eV": 2.1, "jump_Å": 1.4, "through": "2 C, 3 Ta", "top_eV": 3.1}, {"from": "2 C, 4 Ta", "site_eV": 3.13, "jump_Å": 1.8, "saddle": "none on the potential"}, {"from": "3 C, 4 Ta", "site_eV": 1.97, "jump_Å": 1.9, "through": "3 C, 5 Ta", "top_eV": 3.89}, {"from": "1 C, 3 Ta", "site_eV": 3.45, "jump_Å": 0.8, "through": "1 C, 3 Ta", "top_eV": 3.61}, {"from": "2 C, 3 Ta", "site_eV": 3.31, "jump_Å": 1.2, "through": "2 C, 4 Ta", "top_eV": 3.55}, {"from": "3 C, 4 Ta", "site_eV": 3.25, "jump_Å": 2.6, "through": "3 C, 4 Ta", "top_eV": 3.52}, {"from": "4 Ta", "site_eV": 1.47, "jump_Å": 1.4, "through": "4 Ta", "top_eV": 1.74}, {"from": "4 Ta", "site_eV": 1.3, "jump_Å": 2.4, "through": "2 C, 4 Ta", "top_eV": 2.76}, {"from": "1 C, 4 Ta", "site_eV": 2.33, "jump_Å": 3.2, "through": "2 C, 3 Ta", "top_eV": 3.86}, {"from": "4 Ta", "site_eV": 2.36, "jump_Å": 3.5, "through": "4 Ta", "rough_path's_top_eV": 2.67}, {"from": "1 C, 4 Ta", "site_eV": 1.78, "jump_Å": 0.4, "through": "1 C, 3 Ta", "top_eV": 1.74}, {"from": "1 C, 3 Ta", "site_eV": 1.27, "jump_Å": 0.6, "through": "3 Ta", "top_eV": 2.67}, {"from": "3 Ta", "site_eV": 1.33, "jump_Å": 2.2, "through": "1 C, 3 Ta", "rough_path's_top_eV": 2.38}, {"from": "1 C, 3 Ta", "site_eV": 1.94, "jump_Å": 1.3, "through": "2 Ta", "top_eV": 2.3}, {"from": "2 C, 3 Ta", "site_eV": 2.04, "jump_Å": 2.4, "through": "3 C, 4 Ta", "rough_path's_top_eV": 2.47}, {"from": "1 C, 3 Ta", "site_eV": 1.96, "jump_Å": 0.4, "saddle": "none on the potential"}, {"from": "1 C, 2 Ta", "site_eV": 1.73, "jump_Å": 3.1, "through": "1 C, 3 Ta", "rough_path's_top_eV": 3.81}, {"from": "2 C, 5 Ta", "site_eV": 2.5, "jump_Å": 3.0, "through": "4 Ta", "rough_path's_top_eV": 3.4}, {"from": "4 Ta", "site_eV": 2.59, "jump_Å": 1.8, "through": "3 Ta", "rough_path's_top_eV": 3.33}, {"from": "3 Ta", "site_eV": 3.16, "jump_Å": 3.3, "through": "2 C, 2 Ta", "rough_path's_top_eV": 4.18}]}}}, "cell 3": {"search": "On the potential, 220 starts, 100 shakes of the lower sites and 242 rough paths gave sites at 70 places over 1 Å apart, and 15 saddles. No saddles were found to join 1 of the paths that were refined, which count by their highest points. In its further search for the lowest site, 1409 starts had the guest in a host atom's place, and that atom in a hole beside it.", "solution_energy_eV": {"r²SCAN": -3.82, "PBEsol": -3.77, "RPBE": -3.12}, "activation_energy_of_permeation_eV": {"r²SCAN": -0.95, "PBEsol": -0.75, "RPBE": -0.31}, "activation_energy_of_diffusion_eV": {"r²SCAN": 2.88, "PBEsol": 3.02, "RPBE": 2.82}, "r²SCAN": {"lowest_site": {"neighbours_Å": "Ta 2.08, Ta 2.34, Ta 2.40", "charge_e": -0.8, "cell's_moment_μB": {"with_the_guest": 0.0, "glass_alone": 0.0}, "wavenumbers_per_cm": "219, 296, 405", "partial_volume_Å³": -0.4, "estimated_change_at_a_relaxed_volume_eV": 0.0, "host's_largest_move_Å": "Ta 4.83", "without_the_guest": "the glass relaxes to another state, at +0.06 eV on the searches' settings", "atoms_near": "Ta -0.04 -2.06 -0.31; Ta 2.30 -0.14 -0.38; Ta 0.03 0.60 -2.32; C 1.25 -1.22 -1.97; C 1.65 1.66 -1.23; C -1.97 0.64 -1.73; C 2.22 0.21 1.68; C -2.09 -1.66 1.03; Ta 0.97 2.02 1.85; C -0.71 2.97 0.52; Ta -3.12 -0.12 -0.09; C -0.84 1.35 2.72; C 2.00 -2.40 0.53"}, "highest_saddle": {"neighbours_Å": "Ta 2.13, Ta 2.16, C 2.27, Ta 2.27, C 2.32, Ta 2.34, Ta 2.67", "charge_e": -0.84, "cell's_moment_μB": {"with_the_guest": 0.0, "glass_alone": 0.0}, "wavenumbers_per_cm": "131, 383, 518", "partial_volume_Å³": 7.1, "estimated_change_at_a_relaxed_volume_eV": -0.07, "host's_largest_move_Å": "C 0.32", "without_the_guest": "the glass relaxes back", "atoms_near": "Ta 1.77 -0.57 1.03; Ta -1.15 0.69 1.69; C -1.45 1.73 -0.23; Ta -1.43 -0.13 -1.76; C 0.80 -2.13 -0.45; Ta 0.74 2.03 -0.90; Ta -0.78 -2.35 0.98; C 0.62 0.45 -2.58; C 0.35 -1.05 2.46; C -2.07 -2.09 -0.78; Ta 2.04 -1.22 -1.92; C -2.40 -1.10 2.01"}, "total_energies_over_the_lowest_site's_on_the_searches'_settings_eV": {"an_even_sample_of_the_places": [["3 Ta", 1.14], ["1 C, 3 Ta", 1.48], ["4 Ta", 1.57], ["3 Ta", 2.07], ["4 Ta", 2.71], ["3 Ta", 2.43], ["3 Ta", 3.0], ["1 C, 4 Ta", 3.19], ["1 C, 4 Ta", 3.84], ["2 C, 3 Ta", 4.35]], "one_period_of_the_chain": [{"from": "4 Ta", "site_eV": 1.66, "jump_Å": 2.0, "through": "2 C, 5 Ta", "converged_saddle_eV": 2.79}, {"from": "2 C, 4 Ta", "site_eV": 2.68, "jump_Å": 0.2, "saddle": "none on the potential"}, {"from": "1 C, 4 Ta", "site_eV": 2.78, "jump_Å": 1.9, "through": "3 Ta", "top_eV": 2.93}, {"from": "1 C, 4 Ta", "site_eV": 1.44, "jump_Å": 0.8, "through": "1 C, 4 Ta", "top_eV": 2.04}, {"from": "2 C, 3 Ta", "site_eV": 2.08, "jump_Å": 1.3, "through": "3 C, 5 Ta", "top_eV": 2.12}, {"from": "1 C, 3 Ta", "site_eV": 1.77, "jump_Å": 2.9, "through": "1 C, 2 Ta", "converged_saddle_eV": 2.73}, {"from": "4 Ta", "site_eV": 1.57, "jump_Å": 1.8, "through": "3 Ta", "top_eV": 2.45}, {"from": "2 C, 3 Ta", "site_eV": 2.41, "jump_Å": 0.5, "through": "1 C, 3 Ta", "top_eV": 2.76}, {"from": "3 Ta", "site_eV": 1.95, "jump_Å": 3.1, "through": "2 C, 4 Ta", "top_eV": 3.0}, {"from": "3 Ta", "site_eV": 2.7, "jump_Å": 0.2, "through": "3 Ta", "top_eV": 2.91}, {"from": "3 Ta", "site_eV": 1.64, "jump_Å": 1.6, "through": "2 Ta", "top_eV": 2.05}]}}}}, "doubts": ["Some of these results are doubtful; see the notes after them."], "notes_on_the_results": {"doubts": ["In cell 1, some or all of the glass's moves at the lowest site lead, without the guest, to a state 1.62 eV lower in r²SCAN. That energy counts from the lower glass, and the values that rest on it are unsure by as much.", "In cell 1, at the lowest site one of the host's C atoms has moved 1.8 Å, to another place. The search can miss lower sites of that sort, and the way to this one wasn't calculated.", "In cell 2, at the lowest site one of the host's C atoms has moved 5.1 Å, to another place. The search can miss lower sites of that sort, and the way to this one wasn't calculated.", "In cell 3, at the lowest site one of the host's Ta atoms has moved 4.8 Å, to another place. The search can miss lower sites of that sort, and the way to this one wasn't calculated.", "The mean activation energies are over only 2 of the 3 cells."]}, "run_times": ["r²SCAN relaxation of the glass alone, in VASP, 3 runs (112 atoms): 308 to 386 s each on 16 vCPUs (AMD EPYC, Intel Xeon).", "a map of the guest's sites and hops on the learned potential PET-MAD-S 1.6, 3 runs (113 atoms): 4,944 to 7,040 s each on 32 vCPUs (AMD EPYC, Intel Xeon).", "r²SCAN single points, relaxations and vibrations at the guest's sites, in VASP, 6 runs (113 atoms): 482 to 2,692 s each on 32 vCPUs (AMD EPYC, Intel Xeon).", "final r²SCAN single point without spin, in VASP, 11 runs (112 to 113 atoms): 528 to 1,433 s each on 32 vCPUs (AMD EPYC, Intel Xeon).", "final r²SCAN single point with spin, in VASP, 3 runs (112 atoms): 1,520 to 1,691 s each on 32 vCPUs (AMD EPYC, Intel Xeon).", "r²SCAN single points with and without spin, in VASP, 8 runs (112 to 113 atoms): 362 to 513 s each on 16 vCPUs (AMD EPYC, Intel Xeon).", "final PBEsol single point without spin, in VASP, 11 runs (112 to 113 atoms): 287 to 497 s each on 32 vCPUs (AMD EPYC, Intel Xeon).", "final RPBE single point without spin, in VASP, 11 runs (112 to 113 atoms): 255 to 489 s each on 32 vCPUs (AMD EPYC, Intel Xeon).", "r²SCAN relaxation of the glass with its guest taken out, in VASP, 20 runs (112 atoms): 358 to 1,203 s each on 16 vCPUs (AMD EPYC, Intel Xeon).", "r²SCAN single points, saddles and vibrations along the guest's chains of hops, in VASP, 3 runs (113 atoms): 4,372 to 9,797 s each on 32 vCPUs (AMD EPYC).", "the guest in the host's atoms' places, on the learned potential PET-MAD-S 1.6, 3 runs (113 atoms): 1,886 to 2,242 s each on 32 vCPUs (AMD EPYC).", "r²SCAN single points of the guest's gas or crystal, in VASP (2 atoms): 250 s on 16 vCPUs (Intel Xeon).", "PBEsol single points of the guest's gas or crystal, in VASP (2 atoms): 228 s on 16 vCPUs (AMD EPYC).", "RPBE single points of the guest's gas or crystal, in VASP (2 atoms): 241 s on 16 vCPUs (AMD EPYC)."]}